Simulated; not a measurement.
{"formula": "C14H4N4O2S2", "space_group": "P2_1/c", "property": "relaxed structure and formation energy", "method": {"name": "r²SCAN+rVV10", "program": "dft", "known_error": "On molecular and organic crystals with hydrogen in our tests, none with a Hubbard U, it put 14 formation energies 0.1 eV per atom below their measured enthalpies, and made volumes 5% too small, on average. Its competing phases and elements may have used any of our builds. Put on one zero, their energies agreed within 0.13 meV per atom in nine of ten, but about one magnetic run in fifty ended in another state."}, "notes": ["The hull is built from a list of measured and predicted phases of these elements, in the same method. Most of those were relaxed by a learned potential and then loosely by DFT, which in a few left the potential's cell as it was.", "The cohesive energy is relative to free atoms, and not to free molecules.", "An organic compound can lie far above the hull and still keep, since its bonds change only over high barriers.", "The groups are judged by their atoms' distances, and leave out bonds to metals.", "A label such as C1 counts that element's sites, in the structure's order.", "The formation energy is relative to graphite, H₂ molecules, O₂ molecules, N₂ molecules and orthorhombic S₈.", "Our list of phases has no other structure of this formula, so none was compared."], "caution": "Some of these results are doubtful; see the notes after them.", "structure": {"cell": {"a": 3.691, "b": 9.544, "c": 16.48, "beta": 100.08}, "sites": [["C", "4e", 0.0429, 0.1377, 0.4652], ["C", "4e", 0.0769, 0.229, 0.9286], ["C", "4e", 0.102, 0.7039, 0.6552], ["C", "4e", 0.1601, 0.5361, 0.0837], ["C", "4e", 0.2119, 0.107, 0.5511], ["C", "4e", 0.3073, 0.6906, 0.2022], ["C", "4e", 0.3307, 0.5627, 0.166], ["H", "4e", 0.4406, 0.7122, 0.2651], ["H", "4e", 0.4878, 0.0209, 0.6998], ["O", "4e", 0.393, 0.1942, 0.5952], ["N", "4e", 0.0494, 0.5729, 0.681], ["N", "4e", 0.263, 0.1164, 0.9628], ["S", "4e", 0.2027, 0.5066, 0.3946]], "relaxed_in": "r²SCAN+rVV10", "before_relaxation": {"source": "a measured one from the Crystallography Open Database", "space_group": "P2_1/c", "cell": {"a": 3.805, "b": 9.61, "c": 16.683, "beta": 100.75}, "sites": [["C", "4e", 0.0396, 0.1352, 0.4649], ["C", "4e", 0.072, 0.2321, 0.9277], ["C", "4e", 0.1056, 0.7069, 0.6548], ["C", "4e", 0.1659, 0.535, 0.0828], ["C", "4e", 0.2123, 0.1054, 0.5493], ["C", "4e", 0.3146, 0.6881, 0.2009], ["C", "4e", 0.3395, 0.5628, 0.1648], ["H", "4e", 0.4379, 0.708, 0.2559], ["H", "4e", 0.4755, 0.011, 0.6925], ["O", "4e", 0.3984, 0.1933, 0.5924], ["N", "4e", 0.052, 0.5778, 0.6809], ["N", "4e", 0.2594, 0.1208, 0.9618], ["S", "4e", 0.2016, 0.5011, 0.3937]]}}, "values": {"formation_energy_eV_per_atom": 0.021, "energy_above_hull_meV_per_atom": 292, "cohesive_energy_eV_per_atom": 5.68, "band_gap_eV": 1.55, "gap_is_direct": false, "least_direct_gap_eV": 1.59, "density_g_per_cm3": 1.88, "volume_Å3_per_atom": 10.99, "magnetic_order": "none", "covalent_groups_of_non_metals_per_formula_unit": {"C14H4N4O2S2": 1}, "dimensions_of_bonding": 0, "is_polar": false, "nearest_neighbours_Å": {"C–H": 1.08, "C–O": 1.22, "C–N": 1.34, "C–C": 1.37, "N–S": 1.61}, "neighbours": {"C1 and C4": "3 C at 1.39 to 1.49 Å", "C2 and C3": "1 N at 1.34 to 1.35 Å and 2 C at 1.41 to 1.44 Å", "C5": "1 O at 1.22 Å and 2 C at 1.47 and 1.49 Å", "C6 and C7": "1 H at 1.08 to 1.09 Å and 2 C at 1.37 to 1.41 Å (C–C–C 118 to 122°)", "H1 and H2": "1 C at 1.08 to 1.09 Å", "O": "1 C at 1.22 Å", "N1 and N2": "1 C at 1.34 to 1.35 Å and 1 S at 1.61 Å (C–N–S 107°)", "S": "2 N at 1.61 Å (101° apart)"}, "lowest_mixture_of_other_formulas": [{"formula": "C", "share_of_atoms": 0.538}, {"formula": "(NH4)2SO4", "space_group": "Pna2_1", "share_of_atoms": 0.288, "formation_energy_eV_per_atom": -0.92, "structure_is_from": "the Materials Project"}, {"formula": "N2", "space_group": "P4_2/mnm", "share_of_atoms": 0.115, "formation_energy_eV_per_atom": -0.047, "structure_is_from": "the Materials Project"}, {"formula": "S", "share_of_atoms": 0.058}], "energy_above_that_mixture_meV_per_atom": 292}, "measured": ["Measured at 150 K: a = 3.805 Å, b = 9.610 Å, c = 16.683 Å and β = 100.75° (Langis-Barsetti et al., The Journal of organic chemistry, 2017; COD 4038948). The relaxed volume is 4.6% smaller. In the measured cell, the relaxed fractional coordinates put every atom but H within 0.06 Å of its measured place, and every H within 0.16 Å. A measured place of H is often rough, above all where it was found with X-rays, which hardly see H and put it too near the atom that it is bonded to."], "notes_on_the_results": {"notes": ["DFT reaches this structure both by itself and after a learned potential has taken the relaxation's first steps. No distortion of lower symmetry was looked for, except any that an order of spins or orbitals brings, so the crystal may be unstable against one.", "The strongest bonds, judged by their lengths, form separate C₁₄H₄O₂N₄S₂ groups, and the shortest contact between those is H–N at 2.42 Å. Between atoms other than H it is N–N at 2.96 Å.", "No moments survive from a start with parallel spins.", "The band gap is indirect, from Γ to the zone-boundary point k = (0, 0.5, 0). The least direct gap lies at a point near k = (0, 0.22, 0). Here k is in the reciprocal axes of the conventional cell.", "In our tests on crystals of molecules, so narrow a gap in r²SCAN+rVV10 was typically 25 to 40% narrower than HSE06's, which may itself be too narrow."]}, "run_times": {"relaxation_and_ground_state": ["The learned potential PET-MAD, first guess at the structure, which DFT may not use (52 atoms): 27 s on 4 vCPUs (Intel Xeon).", "r²SCAN+rVV10 single point, 2 runs (52 atoms, spin-polarised): 14 s (16 k-points) and 14 s (20 k-points) on 16 vCPUs (AMD EPYC).", "r²SCAN+rVV10 relaxation, 5 runs (52 atoms): from 15 s (20 k-points, 2 steps) to 42 s (16 k-points, 14 steps) on 16 vCPUs, summing to 1.8 min.", "r²SCAN+rVV10 single point with band energies, 3 runs (52 atoms, 20 k-points): from 7 s (bands at 21 k-points) to 22 s (bands at 53 k-points) on 16 vCPUs, summing to 37 s.", "Together these used 47 vCPU-minutes."]}}